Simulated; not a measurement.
{"formula": "Ba2MgMoO6", "space_group": "Fm-3m", "property": "dielectric response", "method": {"name": "r²SCAN perturbation theory, at 0 K", "program": "dft", "known_error": "In our tests against measurements, in r²SCAN, electronic permittivities under 5, in transition metals' compounds, were typically 10% off (4 crystals), and static ones from 20 to 40 were 16% off (20, mostly measured at room temperature)."}, "notes": ["The indices and the reflectance, at normal incidence, hold well below the gap and above the vibrations, and the polarisability is by Clausius and Mossotti's relation.", "Tensors have x along a and y in the plane of a and b, and a Born tensor is that of the atom at its site's listed position, with a row for each direction of the field.", "The listed frequencies are harmonic, at Γ and transverse, with each degenerate set given once. Stability away from Γ wasn't calculated.", "The remaining notes are on the crystal's structure and ground state.", "The gap in r²SCAN is typically 20 to 30% too narrow, by our tests."], "values": {"static_permittivity": 22.9, "electronic_permittivity": 4.53, "ionic_permittivity": 18.3, "refractive_index": 2.13, "principal_refractive_indices": [2.128, 2.128, 2.128], "birefringence": 0.0, "reflectance_below_the_gap": 0.13, "electronic_polarisability_Å3_per_formula_unit": 17.1, "static_permittivity_tensor": [[22.9, 0, 0], [0, 22.9, 0], [0, 0, 22.9]], "electronic_permittivity_tensor": [[4.53, 0, 0], [0, 4.53, 0], [0, 0, 4.53]], "born_charges_e": [{"site": "Ba", "mean": 2.79}, {"site": "Mg", "mean": 3.01}, {"site": "Mo", "mean": 6.63}, {"site": "O", "mean": -2.54, "tensor": [[-3.76, 0, 0], [0, -1.92, 0], [0, 0, -1.92]]}], "infrared_active_frequencies_cm-1": [148, 285, 360, 578], "permittivity_that_each_adds": [7.54, 8.73, 1.08, 0.99], "other_optical_frequencies_cm-1": [122, 145, 266, 438, 511, 779], "highest_polar_longitudinal_frequency_cm-1": 703}, "measured": ["Measured: highest zone-centre phonon 779 cm⁻¹ (powder, Raman)."], "structure": {"cell": {"a": 8.098}, "sites": [["Ba", "8c", 0.25, 0.25, 0.25], ["Mg", "4a", 0, 0, 0], ["Mo", "4b", 0.5, 0.5, 0.5], ["O", "24e", 0.2618, 0, 0]], "relaxed_in": "r²SCAN", "starting_structure": "a calculated one from the Materials Cloud three-dimensional crystals database, as copied in the data set Massive Atomic Diversity"}, "ground_state": {"method": "r²SCAN", "program": "dft", "energy_above_hull_meV_per_atom": 0, "magnetic_order": "none"}, "notes_on_the_results": {"notes": ["Of the 18.3 that the ions add to the mean permittivity, 8.73 comes from the vibration at 285 cm⁻¹ (kinetic energy 66% Mg and 28% O) and 7.54 from that at 148 cm⁻¹ (43% Ba, 32% O and 22% Mo). The polar vibrations' mean frequency, weighted by what each adds and taken over inverse squares, is 199 cm⁻¹.", "The lowest optical vibration's kinetic energy is 100% Ba, and the highest one's 100% O.", "The structure's symmetry forbids piezoelectricity."]}, "run_times": {"this_property": ["r²SCAN DFPT Γ-point phonons, permittivity and Born charges with their ground state (10 atoms, 5×5×5 k-mesh, 6×6×6 k-mesh for the field's response in a reduced basis): 69 s on 16 vCPUs (AMD EPYC)."]}}